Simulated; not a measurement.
{"series": "Knocking atoms off bare Al(110), then modified (added Br: 1 in the cell, or 1.1 per nm²), along the normal", "what_changes": "the kicked atoms", "about": "These values are gathered from the members' own records, and the series may have further members that aren't given here. A pair of members is compared in the methods that have both. The methods disagree on it if two put it in opposite orders, each by more than any stated margin, and it's otherwise too close to tell if one is within that margin. Signs are counted likewise. A percentage is null where the mean size is within the margin. Agreement between methods doesn't show that they're right.", "quantities": [{"quantity": "the least kick that takes it off, in eV", "methods_and_checks": ["Molecular dynamics in r²SCAN in VASP, on few k-points, with each threshold found to within 3%. Where surfaces are compared, each has one site, chosen for its few bonds to the host, and beside a foreign atom if any is. It needn't be the easiest site. A group's atoms all get the same velocity, and the threshold for a recoil of just one of them could be quite different. A sample was searched again in other functionals. Three thresholds in r²SCAN were checked against electron-beam damage. A threshold's largest part is the energy to free an atom, which was checked by 24 elements' cohesive energies, without zero-point or spin–orbit terms. In r²SCAN those are a mean of 0.36 eV (6%) off, and the differences between elements 0.51 eV (25%), of which 94% have the right sign. The three thresholds meet the marks that were set beforehand, but those differences miss theirs, of 20%, so a comparison between elemental solids is rough."], "members": [{"member": "AlBr from atom 56, with 7 bonds to Al", "r²SCAN": 2.69}, {"member": "Br from atom 64, with 1 bond to Al", "note": "BrAl leaves.", "r²SCAN": 3.24}]}, {"quantity": "the frozen removal energy, in eV", "methods_and_checks": ["In VASP, on few k-points. The energy to take the kicked atoms far away with every atom frozen, theirs and the slab's, as single points on the r²SCAN structure. The slab and the free atoms are each neutral, and each the lowest that a few starting spins led to. The other methods start from r²SCAN's electronic states, and only rVV10 has long-range dispersion. Nothing relaxes, so it's more than a desorption energy. It can't be measured."], "members": [{"member": "AlBr from atom 56, with 7 bonds to Al", "r²SCAN": 2.45, "r²SCAN+rVV10": 2.7, "PBEsol": 2.54, "RPBE": 1.82}, {"member": "Br from atom 64, with 1 bond to Al", "r²SCAN": 3.37, "r²SCAN+rVV10": 3.47, "PBEsol": 3.45, "RPBE": 3.0}], "agreement": {"margin": 0.1, "all methods": {"on_each_member's_sign": {"agree": 2, "disagree": 0}, "on_each_pair's_order": {"agree": 1, "disagree": 0}}, "r²SCAN+rVV10 against r²SCAN": {"on_each_member's_sign": {"agree": 2, "disagree": 0}, "on_each_pair's_order": {"agree": 1, "disagree": 0}, "mean_difference": 0.175, "mean_absolute_difference_as_percent_of_the_mean_size": 6.0, "mean_absolute_difference_in_changes_between_members_as_percent_of_their_mean_size": 16.3}, "PBEsol against r²SCAN": {"on_each_member's_sign": {"agree": 2, "disagree": 0}, "on_each_pair's_order": {"agree": 1, "disagree": 0}, "mean_difference": 0.085, "mean_absolute_difference_as_percent_of_the_mean_size": 2.9, "mean_absolute_difference_in_changes_between_members_as_percent_of_their_mean_size": 1.1}, "RPBE against r²SCAN": {"on_each_member's_sign": {"agree": 2, "disagree": 0}, "on_each_pair's_order": {"agree": 1, "disagree": 0}, "mean_difference": -0.5, "mean_absolute_difference_as_percent_of_the_mean_size": 17.2, "mean_absolute_difference_in_changes_between_members_as_percent_of_their_mean_size": 28.3}}}]}